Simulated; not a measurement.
{"formula": "KYC8O8", "space_group": "P4/mcc", "property": "spin–orbit splittings at the band edges", "method": {"name": "r²SCAN with spin–orbit coupling", "program": "dft", "known_error": "In our tests on 11 semiconductors with no atom heavier than tellurium, r²SCAN's split-off energies were typically 5% under the measured ones (in Carrier and Wei, arXiv:cond-mat/0403409), while its gaps are usually too narrow, and its spin splittings have had only one test against measurement (Sakano et al., arXiv:1205.3005)."}, "notes": ["The bands, and so the gap, were made self-consistent with spin–orbit coupling, with no atom moved.", "The crystal has an inversion, which with time reversal keeps every level twofold, so no band's spins are split.", "The remaining notes are on the crystal's structure and ground state.", "The gap in r²SCAN is typically 20 to 30% too narrow, by our tests."], "structure": {"cell": {"a": 6.187, "c": 11.616}, "sites": [["K", "2a", 0, 0, 0.25], ["Y", "2c", 0.5, 0.5, 0.25], ["C", "16n", 0.098, 0.4341, 0.0631], ["O", "16n", 0.2148, 0.352, 0.1395]], "relaxed_in": "r²SCAN", "starting_structure": "a measured one from the Crystallography Open Database"}, "values": {"r²SCAN_gap_without_the_coupling_eV": 2.59, "r²SCAN_gap_with_the_coupling_eV": 2.59, "valence_top_at": "X", "conduction_bottom_at": "M", "valence_spin_splitting_meV": 0, "valence_spin_splitting_coefficient_α_eV_Å": 0, "conduction_spin_splitting_meV": 0, "conduction_spin_splitting_coefficient_α_eV_Å": 0}, "ground_state": {"method": "r²SCAN", "program": "dft", "energy_above_hull_meV_per_atom": 336, "magnetic_order": "none"}, "notes_on_the_results": {"notes": ["Without the coupling, neither edge is a threefold level that lies clear of the other bands, so no split-off energy is given."]}, "run_times": {"this_property": ["r²SCAN+SOC single point with band energies (36 atoms, 32 k-points, with a search for the band edges over many further k-points): 18 s on 16 vCPUs (AMD EPYC)."]}}